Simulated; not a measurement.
{"formula": "C16H16N6", "space_group": "P2_1/c", "property": "band gap", "method": {"name": "HSE06, without phonons or spin–orbit coupling, but for the values that name the coupling", "program": "dft", "known_error": ""}, "notes": ["Coordinates of k are in the reciprocal axes of the conventional cell."], "values": {"band_gap_eV": 1.43, "gap_type": "indirect", "valence_top_at": "zone-boundary point k = (0.5, 0.5, −0.5)", "conduction_bottom_at": "zone-boundary point k = (0.5, 0, 0)", "least_direct_gap_eV": 1.91, "least_direct_gap_at": "Γ", "band_gap_with_spin_orbit_eV": 1.43}, "structure": {"cell": {"a": 10.312, "b": 4.114, "c": 15.417, "beta": 96.97}, "sites": [["C", "4e", 0.0496, 0.0906, 0.3453], ["C", "4e", 0.0499, 0.6007, 0.0194], ["C", "4e", 0.0529, 0.7026, 0.1068], ["C", "4e", 0.1474, 0.6034, 0.8833], ["C", "4e", 0.1514, 0.7064, 0.9726], ["C", "4e", 0.2393, 0.5116, 0.5931], ["C", "4e", 0.3358, 0.2071, 0.7207], ["C", "4e", 0.4442, 0.2153, 0.5864], ["H", "4e", 0.047, 0.1606, 0.2773], ["H", "4e", 0.2234, 0.6885, 0.846], ["H", "4e", 0.2374, 0.1677, 0.737], ["H", "4e", 0.3832, 0.1104, 0.2659], ["H", "4e", 0.4202, 0.2494, 0.5165], ["H", "4e", 0.3903, -0.02, 0.7301], ["H", "4e", 0.4679, -0.0401, 0.5994], ["H", "4e", 0.4691, 0.6376, 0.3916], ["N", "4e", 0.1479, 0.604, 0.644], ["N", "4e", 0.2466, 0.6011, 0.5096], ["N", "4e", 0.3329, 0.197, 0.1302]], "relaxed_in": "r²SCAN+rVV10", "starting_structure": "a measured one from the Crystallography Open Database"}, "ground_state": {"method": "r²SCAN+rVV10", "program": "dft", "energy_above_hull_meV_per_atom": 168, "band_gap_eV": 0.88, "magnetic_order": "none"}, "notes_on_the_results": {"notes": ["Spin–orbit coupling doesn't change the gap in r²SCAN on this structure, and so is taken not to change HSE06's."]}, "run_times": {"this_property": ["HSE06 single point with band energies (76 atoms, 24 k-points, bands at 4 k-points): 54 s on 32 vCPUs (Intel Xeon).", "r²SCAN single point, 2 runs (76 atoms): 13 s (16 k-points) and 17 s (60 k-points) on 16 vCPUs (Intel Xeon).", "r²SCAN single point with band energies, 2 runs (76 atoms, 36 k-points): 16 s (bands at 83 k-points) and 32 s (bands at 26 k-points) on 16 vCPUs.", "r²SCAN+SOC single point with band energies (76 atoms, 30 k-points, with a search for the band edges over many further k-points): 23 s on 16 vCPUs (AMD EPYC).", "Together these used 56 vCPU-minutes.", "Of these, the runs added for a study of the band edges with spin–orbit coupling (methods run: r²SCAN, r²SCAN+SOC) used 27 vCPU-minutes.", "A calculation may also rest on runs that weren't added for it."]}}